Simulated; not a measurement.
{"formula": "Mg3SnTe4", "space_group": "P2/c", "property": "refractive index and optical absorption", "method": {"name": "r²SCAN+rVV10 by independent particles, moved to HSE06's gap, without excitons, local fields, phonons or spin–orbit coupling", "program": "dft", "known_error": "In our tests on 54 crystals with direct gaps over 1.2 eV, it missed the refractive index measured below the gap by 3% on average, while Abbe numbers were about a quarter too high, and absorption near the edge was often only half the measured."}, "notes": ["If p, d or f levels of Te form a band edge, spin–orbit coupling mixes them, which can brighten a weak or forbidden transition, though not one that parity forbids, and can shrink the spread between polarisations.", "Coordinates of k are in the reciprocal axes of the conventional cell.", "The remaining notes are on the crystal's structure and ground state.", "Without spin–orbit coupling, a narrow gap in r²SCAN+rVV10 of a compound of Sb, Te, Hg or Tl can be too wide as well as too narrow."], "caution": "Some of these results are doubtful; see the notes after them.", "values": {"refractive_index_at_long_wavelengths": 3.41, "electronic_permittivity": 11.7, "refractive_index_at_589_nm": 4.91, "refractive_index_at_589_nm_by_polarisation": {"along c": 4.42, "along b": 5.03, "perpendicular to the bc plane": 5.25}, "birefringence_at_long_wavelengths": 0.015, "birefringence_at_589_nm": 0.829, "abbe_number": null, "onset_of_direct_absorption_at_1_per_μm_eV": 1.55, "onset_above_band_gap_eV": 0.76, "onset_of_direct_absorption_at_10_per_μm_eV": 2.06, "direct_absorption_at_589_nm_per_μm": 16, "efficiency_of_an_ideal_solar_cell_0.5_μm_thick_by_direct_absorption_percent": 11.8}, "structure": {"cell": {"a": 7.409, "b": 8.557, "c": 7.401, "beta": 109.41}, "sites": [["Mg", "2e", 0, 0.1234, 0.25], ["Mg", "2e", 0, 0.6264, 0.25], ["Mg", "2f", 0.5, 0.8768, 0.25], ["Sn", "2f", 0.5, 0.3737, 0.25], ["Te", "4g", 0.2348, 0.3664, 0.501], ["Te", "4g", 0.2463, 0.1176, 0.9911]], "relaxed_in": "r²SCAN+rVV10", "starting_structure": "a calculated one from the Alexandria database"}, "ground_state": {"method": "r²SCAN+rVV10", "program": "dft", "energy_above_hull_meV_per_atom": 49, "magnetic_order": "none"}, "notes_on_the_results": {"notes": ["Every transition is moved up by 0.15 eV, which makes the least direct gap 1.51 eV, as in HSE06. The band gap in HSE06 is 0.79 eV, and without phonons nothing is absorbed between the two.", "The transition across r²SCAN+rVV10's least direct gap, at a point near k = (0, 0.4, 0), is weak: its Kane energy 2|p|²/m is 0.13 eV, as a mean over polarisations. The first transition at that point whose mean Kane energy is 1 eV or more lies 0.82 eV higher.", "Some polarisation reaches 1 per μm at 1.53 eV, and at 1.61 eV all of them do, a spread of 0.08 eV. The first polarisation lies at 30° from c and the last at 29° from a, 71° apart.", "Up to 9 eV, the mean ε₂, smoothed by 0.1 eV, has peaks of 15 at 2.4 eV and 22 at 3.7 eV.", "Light of 589 nm lies above the direct gap, so the index there is the real part of a complex one, which we haven't tested and which can change fast with the wavelength. The mean index doesn't rise from 656 nm to 486, where it is 4.36 and 3.80, so it has no Abbe number.", "Sunlight (AM1.5G) offers 55.0 mA/cm² above the band gap of 0.79 eV, of which a film 500 nm thick on a mirror, with no reflection at its front, absorbs 26.2 by direct transitions. With only the radiative loss of a perfect absorber with that gap, a film's efficiency would be 11.8%. With so indirect a gap a real film also absorbs with a phonon's help, as silicon does, and could be far more efficient.", "Spin–orbit coupling, which is left out, narrows the least direct gap by 0.06 eV, and may move the onsets by as much.", "The onsets share the error of HSE06's gap. In our tests on 27 semiconductors to which it gave under 1 eV, HSE06 missed the measured gap by 0.2 eV on average."]}, "run_times": {"this_property": ["HSE06 single point with band energies (16 atoms, 40 k-points, bands at 13 k-points): 38 s on 32 vCPUs (AMD EPYC).", "r²SCAN+rVV10 single point with independent-particle optics (16 atoms, 72 k-points, 36-point k-mesh for the optics, 187 bands, k·p interpolation between the k-points): 43 s on 16 vCPUs (AMD EPYC).", "r²SCAN+rVV10 single point with independent-particle optics (16 atoms, 72 k-points, 1 k-point for the optics, 25 empty bands): 18 s on 16 vCPUs (AMD EPYC).", "Together these used 37 vCPU-minutes."]}}